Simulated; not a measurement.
{"formula": "ZrTiCu2Sn4", "space_group": "P4mm", "property": "electric field gradients and quadrupole couplings", "method": {"name": "r²SCAN", "program": "dft", "known_error": "In our tests on 74 crystals, 83 quadrupole couplings of various elements lay typically 10% from the measured ones, and within 25% four times in five, though small ones can be far off."}, "notes": ["The gradients are for atoms at rest. Vzz is the tensor's principal value of largest size. A coupling is the size of eQVzz/h, for the isotope's tabulated quadrupole moment Q (Stone, IAEA, INDC(NDS)-0833, 2021). A site's number counts its element's sites in the structure's order.", "Spin–orbit coupling is left out, which can move the gradients at and beside Sn. In our tests it moved some heavy elements' by next to nothing, and Bi's in Bi₂Se₃ by over half.", "The remaining notes are on the crystal's structure and ground state.", "r²SCAN puts grey tin, the reference for Sn, about 0.1 eV per atom too far below white tin, the metal (against the real difference in Mehl et al., arXiv:2010.07168). So a metal's formation energy can be about 0.1 eV too high for each Sn atom, as our fit to measured intermetallics also finds, with a wide scatter. That changes its energy above the hull only where elemental Sn is a competing phase."], "caution": "Some of these results are doubtful; see the notes after them.", "values": {"sites": {"Zr": {"Vzz_1e21_V_per_m2": -1.53, "asymmetry": 0.0, "isotope": "91Zr", "quadrupole_coupling_size_MHz": 6.53, "highest_NQR_line_MHz": 1.96}, "Ti": {"Vzz_1e21_V_per_m2": -1.86, "asymmetry": 0.0, "isotope": "49Ti", "quadrupole_coupling_size_MHz": 11.1, "highest_NQR_line_MHz": 2.38}, "Cu": {"Vzz_1e21_V_per_m2": 0.27, "asymmetry": 0.14, "Vzz_axis": "at right angles to c", "isotope": "63Cu", "quadrupole_coupling_size_MHz": 1.46, "highest_NQR_line_MHz": 0.731}, "Sn1": {"Vzz_1e21_V_per_m2": 13.6, "asymmetry": 0.0}, "Sn2": {"Vzz_1e21_V_per_m2": 14.7, "asymmetry": 0.0}, "Sn3": {"Vzz_1e21_V_per_m2": -12.0, "asymmetry": 0.05}}}, "structure": {"cell": {"a": 4.123, "c": 9.112}, "sites": [["Zr", "1a", 0, 0, 0], ["Ti", "1b", 0.5, 0.5, 0.4994], ["Cu", "2c", 0.5, 0, 0.7414], ["Sn", "1a", 0, 0, 0.567], ["Sn", "1b", 0.5, 0.5, 0.9183], ["Sn", "2c", 0.5, 0, 0.2564]], "relaxed_in": "r²SCAN", "starting_structure": "a calculated one from the Open Quantum Materials Database"}, "ground_state": {"method": "r²SCAN", "program": "dft", "energy_above_hull_meV_per_atom": 38, "magnetic_order": "none"}, "notes_on_the_results": {"notes": ["Among the atoms of Cu, Vzz lies along 2 different directions.", "By Löwdin's projections, Cu's d orbitals hold 9.74 electrons, and dxy + dx²−y² − (dxz + dyz)/2 − dz² is −0.01, with z along the axis of Vzz. These counts move charge from anions to cations, so they compare only between sites with like neighbours, and to about 0.03 electron. A positive imbalance makes Vzz more positive, but uneven p orbitals, which aren't counted, often outweigh it.", "At Zr, Ti, Sn1, Sn2 and Sn3, a coarser mesh of k-points may change the gradient by up to a quarter, or by 0.04 × 10²¹ V/m² where it is small."]}, "run_times": {"this_property": ["r²SCAN single point with electric field gradients (8 atoms, 2,560 k-points): 23 s on 16 vCPUs (AMD EPYC).", "r²SCAN single point with electric field gradients (8 atoms, 1,210 k-points): 44 s on 4 vCPUs (AMD EPYC).", "r²SCAN single point (8 atoms, 576 k-points): 36 s on 4 vCPUs (AMD EPYC).", "Together these used 11 vCPU-minutes."]}}